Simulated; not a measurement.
{"formula": "Cu4Ge", "space_group": "Imma", "property": "relaxed structure and formation energy", "method": {"name": "r²SCAN", "program": "dft", "known_error": "On alloys and other crystals with few anions or none in our tests, it missed measured formation enthalpies by 0.05 eV per atom and volumes by 1.5% on average. Its competing phases and elements may have used one too. Put on one zero, their energies agreed within 0.13 meV per atom in nine of ten, but about one magnetic run in fifty ended in another state."}, "notes": ["A learned potential took the relaxation's first steps, and DFT finished it. No distortion of lower symmetry was looked for, except any that an order of spins or orbitals brings, so the crystal may be unstable against one.", "The hull is built from a list of measured and predicted phases of these elements, in the same method. Most of those were relaxed by a learned potential and then loosely by DFT, which in a few left the potential's cell as it was.", "In our tests the cohesive energies of 22 transition metals missed by 0.4 eV per atom on average, and a compound carries its elements' errors in proportion.", "The states at the Fermi level are averaged over about 0.1 eV.", "A label such as Cu1 counts that element's sites, in the structure's order.", "The formation energy is relative to fcc Cu and diamond Ge."], "structure": {"cell": {"a": 3.933, "b": 5.019, "c": 12.464}, "sites": [["Cu", "4a", 0, 0, 0], ["Cu", "4e", 0, 0.25, 0.3923], ["Cu", "8h", 0, 0.005, 0.1952], ["Ge", "4e", 0, 0.25, 0.6089]], "relaxed_in": "r²SCAN", "before_relaxation": {"source": "a calculated one from the Alexandria database", "space_group": "Imma", "cell": {"a": 3.992, "b": 5.078, "c": 12.657}, "sites": [["Cu", "4a", 0, 0, 0], ["Cu", "4e", 0, 0.25, 0.3911], ["Cu", "8h", 0, 0.0045, 0.1951], ["Ge", "4e", 0, 0.25, 0.6077]]}}, "values": {"formation_energy_eV_per_atom": 0.063, "energy_above_hull_meV_per_atom": 63, "cohesive_energy_eV_per_atom": 3.83, "band_gap_eV": 0.0, "states_at_fermi_level_per_eV_per_atom": 0.29, "unenhanced_sommerfeld_coefficient_mJ_per_K2_per_mol_of_atoms": 0.67, "density_g_per_cm3": 8.82, "volume_Å3_per_atom": 12.3, "magnetic_order": "none", "dimensions_of_bonding": 3, "is_polar": false, "nearest_neighbours_Å": {"Cu–Cu": 2.39, "Cu–Ge": 2.51}, "neighbours": {"Cu1": "8 Cu (2 at 2.43, 2 at 2.51 and 4 at 2.69 Å) and 4 Ge at 2.70 Å [cuboctahedron]", "Cu2": "3 Ge (2 at 2.51 and 1 at 2.70 Å) and 10 Cu (4 at 2.56, 4 at 2.69 and 2 at 2.75 Å)", "Cu3": "8 Cu at 2.39 to 2.75 Å and 3 Ge (2 at 2.58 and 1 at 2.76 Å)", "Ge": "13 Cu at 2.51 to 2.76 Å"}, "shortest_distances_of_other_pairs_Å": {"Ge–Ge": 3.7}, "lowest_mixture_of_other_formulas": [{"formula": "Cu", "share_of_atoms": 0.8}, {"formula": "Ge", "share_of_atoms": 0.2}], "energy_above_that_mixture_meV_per_atom": 63}, "notes_on_the_results": {"notes": ["Another structure of this formula, one from Alexandria in space group C2/m, lies 22 meV per atom below the crystal. That structure has a formation energy of 0.041 eV per atom and 12.2 Å³ per atom, and is listed with 5 atoms in its primitive cell. On its own mesh of k-points, that structure's gap is zero in r²SCAN.", "No lower state came from starting with parallel or opposed spins."]}, "run_times": {"relaxation_and_ground_state": ["The learned potential PET-MAD, first guess at the structure, which DFT may not use (10 atoms): 16 s on 4 vCPUs (AMD EPYC).", "r²SCAN single point, 8 runs (10 atoms): from 8 s (240 k-points, light settings) to 29 s (800 k-points) on 4 vCPUs (AMD EPYC), summing to 2.2 min.", "r²SCAN single point, 4 runs (20 atoms, spin-polarised, light settings): from 13 s (120 k-points) to 22 s (144 k-points) on 16 vCPUs (AMD EPYC), summing to 69 s.", "r²SCAN relaxation (10 atoms, 320 k-points, 6 steps): 11 s on 16 vCPUs (AMD EPYC).", "r²SCAN single point with band energies (10 atoms, 432 k-points, bands at 306 k-points): 14 s on 16 vCPUs (AMD EPYC).", "Together these used 35 vCPU-minutes."]}}